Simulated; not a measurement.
{"formula": "Hf2FePdSb2", "space_group": "I-42d", "property": "Seebeck coefficient against doping and temperature", "of": {"carriers": "holes"}, "method": {"name": "Boltzmann equation at a constant relaxation time, on r²SCAN's bands with spin–orbit coupling", "program": "The DFT code and BoltzTraP2 26.3.1", "known_error": "In our tests on 18 doped crystals with gaps under 1 eV in r²SCAN, it missed 76 measured coefficients by 24 μV/K in the median, and nine in ten by under 100."}, "notes": ["BoltzTraP2 interpolated the bands from 142 k-points that symmetry leaves distinct, and misses further points near the edges by about 2 meV.", "In an intermetallic compound of a transition metal, HSE06 can make the gap far too wide.", "Each mass is that of one parabolic band with as many holes and the same conductivity or Seebeck coefficient. Those are of the holes alone, and count the undoped crystal's own among them.", "The values without an axis are for grains of all orientations side by side.", "While one sign of carrier conducts, the coefficient depends on how the relaxation time changes with energy, and not on its length. The second set of values has scattering in proportion to the density of states, which in doped crystals missed measurements by more, nearly always falling short, and sometimes had the wrong sign.", "Doping only moves the Fermi level in the static crystal's bands, which is crude at 10²¹ per cm³. Phonon drag and polarons are left out, and whether the crystal can be so doped or so heated isn't calculated."], "caution": "Some of these results are doubtful; see the notes after them.", "values": {"net_doping_per_cm3": [1e+18, 1e+19, 1e+20, 1e+21], "seebeck_coefficient_microvolt_per_K": {"300 K": [709, 511, 314, 136], "600 K": [792, 598, 400, 209], "900 K": [44, 574, 442, 247]}, "seebeck_coefficient_with_scattering_by_density_of_states_microvolt_per_K": {"300 K": [657, 459, 265, 94], "600 K": [720, 546, 349, 161], "900 K": [-390, 353, 396, 207]}, "seebeck_coefficient_by_axis_microvolt_per_K": {"a": {"300 K": [712, 514, 318, 138], "600 K": [793, 599, 401, 208], "900 K": [105, 583, 441, 245]}, "c": {"300 K": [678, 480, 285, 117], "600 K": [776, 590, 394, 212], "900 K": [-290, 495, 457, 269]}}, "conductivity_over_relaxation_time_1e18_per_ohm_m_s": {"300 K": [0.015, 0.15, 1.5, 14], "600 K": [0.013, 0.13, 1.3, 13], "900 K": [0.051, 0.13, 1.2, 11]}, "conductivity_over_relaxation_time_by_axis_1e18_per_ohm_m_s": {"a": {"300 K": [0.02, 0.2, 2.0, 19], "600 K": [0.018, 0.18, 1.8, 18], "900 K": [0.065, 0.17, 1.6, 16]}, "c": {"300 K": [0.0045, 0.045, 0.44, 3.5], "600 K": [0.0034, 0.034, 0.34, 3.1], "900 K": [0.024, 0.035, 0.3, 2.9]}}, "undoped_seebeck_coefficient_microvolt_per_K": {"600 K": -180, "900 K": -147}, "undoped_seebeck_coefficient_with_scattering_by_density_of_states_microvolt_per_K": {"600 K": -682, "900 K": -462}, "undoped_seebeck_coefficient_by_axis_microvolt_per_K": {"a": {"600 K": -97, "900 K": -88}, "c": {"600 K": -572, "900 K": -422}}, "undoped_conductivity_over_relaxation_time_1e18_per_ohm_m_s": {"600 K": 0.0013, "900 K": 0.053}, "undoped_conductivity_over_relaxation_time_by_axis_1e18_per_ohm_m_s": {"a": {"600 K": 0.0016, "900 K": 0.066}, "c": {"600 K": 0.00069, "900 K": 0.028}}, "undoped_carriers_of_each_sign_per_cm3": {"600 K": 3.7e+16, "900 K": 1.6e+18}, "fermi_level_below_the_valence_band_top_eV": {"300 K": [-0.15, -0.09, -0.03, 0.06], "600 K": [-0.35, -0.24, -0.12, 0.02], "900 K": [-0.52, -0.4, -0.22, -0.03]}, "conductivity_mass_in_electron_masses": {"300 K": [1.9, 1.9, 1.9, 2.0], "600 K": [2.1, 2.1, 2.1, 2.2], "900 K": [2.4, 2.4, 2.4, 2.5]}, "seebeck_mass_in_electron_masses": {"300 K": [5.3, 5.3, 5.3, 5.3], "600 K": [5.2, 5.2, 5.2, 5.2], "900 K": [4.9, 4.9, 4.8, 4.8]}, "highest_power_factor_over_relaxation_time_1e10_W_per_m_K2_s": {"300 K": 26, "600 K": 56, "900 K": 69}, "doping_at_that_power_factor_per_cm3": {"300 K": 1e+21, "600 K": 1e+21, "900 K": 1e+21}, "seebeck_coefficient_at_that_power_factor_microvolt_per_K": {"300 K": 136, "600 K": 209, "900 K": 247}, "gap_of_these_bands_eV": 0.96}, "structure": {"cell": {"a": 6.207, "c": 12.28}, "sites": [["Hf", "8d", 0.2379, 0.25, 0.125], ["Fe", "4a", 0, 0, 0], ["Pd", "4b", 0, 0, 0.5], ["Sb", "8d", 0.7655, 0.25, 0.125]], "relaxed_in": "r²SCAN", "starting_structure": "a calculated one from the Open Quantum Materials Database"}, "ground_state": {"method": "r²SCAN", "program": "dft", "energy_above_hull_meV_per_atom": 0, "magnetic_order": "none"}, "notes_on_the_results": {"notes": ["The undoped crystal's own electrons and holes change the coefficient by 10 μV/K or more up to 10¹⁹ per cm³ at 900 K, and the second set's often at heavier doping and lower temperature too. Those values hang on the gap, and on giving electrons and holes the same relaxation time. HSE06 gives these bands a gap of 1.20 eV.", "The bands have a gap of 0.96 eV, against a gap of 0.96 eV without spin–orbit coupling.", "Within 0.3 eV of their top, the valence bands have maxima at the zone-boundary point k = (0.5, 0.5, 0) (2 valleys, shared by 2 bands), at Γ (one valley, 0.01 eV lower), at the zone-boundary point k = (0.5, 0.5, 0.5) (2 valleys, in one spin–orbit branch, 0.05 eV lower), at the zone-boundary point k = (0.5, 0.5, 0.5) (one valley, in one spin–orbit branch, 0.09 eV lower) and further off at other points. Here k is in the reciprocal axes of the conventional cell. Valleys with a barrier of under 15 meV between them count as one. Where the coupling parts the spins, a valley that is named for a point may lie beside it.", "The undoped values hang on the gap, and the coefficient above all on the assumption that electrons and holes have the same relaxation time. At 600 K they hold only for a perfect crystal, since a real one's defects can outnumber so few carriers. At 300 K the gap is too wide for the sums to give them.", "The highest power factor is sought among the dopings of 10¹⁷ to 10²¹ per cm³ that give the coefficient the carriers' own sign, and leave the Fermi level within 0.5 eV of the gap. At 300, 600 and 900 K it is still rising at one of those limits.", "The remaining notes are on the crystal's structure and ground state.", "Without spin–orbit coupling, a narrow gap in r²SCAN of a compound of Sb, Te, Hg or Tl can be too wide as well as too narrow."]}, "run_times": {"this_property": ["r²SCAN+SOC single point with band energies, 3 runs (12 atoms, 36 k-points): from 37 s (bands at 22 k-points) to 1.8 min (bands at 114 k-points) on 16 vCPUs (Intel Xeon), summing to 3.7 min.", "BoltzTraP2, band interpolation and Boltzmann transport (12 atoms, 34 bands, 142 irreducible k-points): 8 s on 4 vCPUs (Intel Xeon).", "BoltzTraP2, band interpolation and search for valleys (12 atoms, 34 bands, 142 irreducible k-points): 3 s on 4 vCPUs (Intel Xeon).", "Together these used 60 vCPU-minutes."]}}